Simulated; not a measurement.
{"formula": "FeRh2Ir8", "space_group": "C2/m", "property": "magnetic moments under pressure", "method": {"name": "r²SCAN, from cells of slightly less and more volume with the shape and atoms relaxed, at 0 K", "program": "dft", "known_error": "In our tests of r²SCAN on three strongly magnetic metals, the net moment's fall with pressure was within 12% of the measured one in two of them, but three times too small in YFe₂, and in 29 crystals whose d ln m/d ln V was 1 or more, another meta-GGA found no magnetic order in half, and typically differed by a factor of two in the rest."}, "notes": ["The values leave out spin–orbit coupling.", "The remaining notes are on the crystal's structure and ground state.", "r²SCAN puts the magnetic metals Cr, Fe and Co too low in energy beside many of their compounds, so one that has been made can seem unstable, most of all where that element is among its competing phases.", "r²SCAN can give a metal moments that are too large, or that the real one lacks, and can choose the wrong order."], "values": {"log_moment_slope_with_log_volume": 1.0, "hydrostatic_bulk_modulus_GPa": 333}, "structure": {"cell": {"a": 13.775, "b": 3.823, "c": 6.041, "beta": 105.24}, "sites": [["Fe", "2a", 0, 0, 0], ["Rh", "4i", 0.2726, 0, 0.3614], ["Ir", "4i", 0.0903, 0, 0.4542], ["Ir", "4i", 0.1806, 0, 0.9081], ["Ir", "4i", 0.3641, 0, 0.8192], ["Ir", "4i", 0.4557, 0, 0.2701]], "relaxed_in": "r²SCAN", "starting_structure": "a calculated one from the Alexandria database"}, "ground_state": {"method": "r²SCAN", "program": "dft", "energy_above_hull_meV_per_atom": 19, "magnetic_order": "antiferromagnetic"}, "notes_on_the_results": {"notes": ["With 2% less and more volume (steps of 0.02 in ln V), and the shape and atoms relaxed, in the same magnetic order, the pressure changes by +6.98 and −6.32 GPa, which is a bulk modulus of 333 GPa. Each 1% of volume changes a by 0.33%, b by 0.32% and c by 0.34%, and the angles too.", "The integral of the spin density's size, which is 0.40 μB per atom, changes by −2.05% when squeezed and by +1.94% when stretched, so d ln m/d ln V is 1.00."]}, "run_times": {"this_property": ["r²SCAN relaxation in a fixed cell, 7 runs (22 atoms, 300 k-points, spin-polarised): from 81 s to 3.3 min (both of those: 4 steps) on 16 vCPUs, summing to 17 min."]}}